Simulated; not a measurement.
{"formula": "Li3GdI2Br4", "space_group": "C2", "property": "band gap", "method": {"name": "HSE06, without phonons or spin–orbit coupling, but for the values that name the coupling", "program": "dft", "known_error": "In our tests on ten ionic halides to which it gave 4 to 6 eV, HSE06 was 1.1 to 2.6 eV narrower than the measured band gap."}, "notes": ["The least direct gap is taken within one spin.", "That is with the moments along c, and is only an estimate, since a magnet's band edges may be other states in the two methods.", "Coordinates of k are in the reciprocal axes of the conventional cell.", "The remaining notes are on the crystal's structure and ground state.", "r²SCAN+rVV10 can choose the wrong magnetic order, or give one to a crystal that really has none."], "caution": "The crystal's structure or ground state is in some doubt; see the notes after the results.", "values": {"band_gap_eV": 4.02, "gap_type": "indirect", "valence_top_at": "zone-boundary point k = (0, 1, 0)", "conduction_bottom_at": "zone-boundary point k = (0.5, 0.5, −0.5)", "least_direct_gap_eV": 4.17, "least_direct_gap_at": "zone-boundary point k = (0, 1, 0)", "band_gap_with_spin_orbit_eV": 3.73}, "structure": {"cell": {"a": 7.008, "b": 12.172, "c": 6.951, "beta": 107.6}, "sites": [["Li", "2a", 0, 0.0049, 0], ["Li", "2a", 0, 0.3599, 0], ["Li", "2b", 0, 0.5, 0.5], ["Gd", "2a", 0, 0.6822, 0], ["I", "4c", 0.2305, 0.1778, 0.2666], ["Br", "4c", 0.2262, 0.5109, 0.2403], ["Br", "4c", 0.2409, 0.853, 0.2287]], "relaxed_in": "r²SCAN+rVV10", "starting_structure": "a calculated one, made by putting other elements into a structure from the Materials Project or the Crystallography Open Database and relaxing it with the learned potential PET-OMat"}, "ground_state": {"method": "r²SCAN+rVV10", "program": "dft", "energy_above_hull_meV_per_atom": 23, "band_gap_eV": 2.59, "band_gap_with_spin_orbit_eV": 2.3, "magnetic_order": "ferromagnetic", "kind_of_order_is_decided_in_this_method": false}, "notes_on_the_results": {"notes": ["Both edges belong to the majority spin.", "The gap with spin–orbit coupling is HSE06's, less the 0.29 eV that the coupling takes from the gap in r²SCAN+rVV10 on this structure.", "The remaining notes are on the crystal's structure and ground state.", "The magnetic order is undecided, since the lowest states are too close to rank with confidence."]}, "run_times": {"this_property": ["HSE06 single point with band energies (10 atoms, 3×3×3 k-mesh, bands at 8 k-points, spin-polarised): 42 s on 16 vCPUs (Intel Xeon)."]}}